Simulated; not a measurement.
{"material": "Pt₂Si on β-Ga₂O₃(100)", "family": "contacts to zinc oxide and gallium oxide", "design": {"semiconductor": "beta-Ga2O3", "face": "(100)", "contact": "Pt2Si"}, "name": "Pt₂Si on β-Ga₂O₃(100)", "semiconductor": "beta-Ga2O3", "semiconductor_face": "(100)", "contact": "Pt2Si", "contact_structure": "ThH₂ type", "contact_space_group": "I4/mmm", "spin": "none, so any magnetic order is left out", "terminating_element": null, "segregated_element": null, "method": "Periodic cells of alternating semiconductor and contact, each with two interfaces and its own orientation of the contact, which takes the strain. The learned potential PET-MAD chose each cell's endings and arrangement. The DFT code then relaxed all but the semiconductor's middle in r²SCAN (PAW, 480 eV). A barrier joins r²SCAN's Fermi level to the bulk's HSE06 band edges through the electrostatic potential in that middle. It and the interface energy are means of the cell's two interfaces. The interface energy is against the bulk semiconductor and the strained contact, whose strain energy is the learned potential's, at the chemical potentials given, which are in the middle of any range that is left free, and against the pure element for any added atoms. That with no reservoir has each cell at the potentials that favour it least, of those that the two crystals allow. A relaxation has settled once its forces are under 0.12 eV/Å and the next step promises under 0.03 eV, or once they are under 0.35 eV/Å and two steps have gained under 0.03 eV.", "check_against_measurements": {"summary": "This method failed its comparison with measurements on such contacts. Against published electron barriers of 28 contacts on ZnO and β-Ga₂O₃, it was 0.57 eV off (root mean square), and 0.28 eV too low on average. The difference between two contacts was 0.75 eV off, which is worse than the 0.25 eV of predicting none, as it makes barriers vary with the metal far more than measured ones do. Compounds and interface energies are unchecked. That comparison came before the search was made to favour stoichiometric faces, and a rerun of most of its cases was still worse than predicting none. The calculated gaps of ZnO and β-Ga₂O₃ are only 2.50 and 4.19 eV, against a measured 3.35 (as quoted in Allen's thesis, University of Canterbury, 2008) and 4.88 (as quoted by Mock et al., Physical Review B 96, 245205, 2017), so hole barriers are probably too low. So these values are this method's, and aren't known to be a real contact's.", "properties": {}}, "notes": ["with one cell, the barrier is that of the arrangement found, and another search could give a different one", "every interface is clean and at 0 K; the search lets the outer 3 to 4 Å of each crystal mix, which for a reactive metal can take up most or all of the contact, as that may be only 11 Å thick", "the search is short and can miss the lowest arrangement, and the barriers have no image lowering or band bending", "the k-mesh is shifted to leave out the zone's centre, so states at a band's very edge aren't sampled; a negative barrier means that the Fermi level lies in the band, and its size is rough", "in choosing the cells, any more or less O than a stoichiometric face has was priced at whichever end of the semiconductor's range of chemical potentials favours it least"], "caution": "Some of these results are doubtful; see the notes after them.", "electron_barrier_eV": 0.45, "hole_barrier_eV": 3.74, "hse06_band_gap_eV": 4.19, "interface_energy_J_per_m2": 0.4, "interface_energy_with_no_reservoir_J_per_m2": 1.51, "values_are": "means over the cells", "cells_without_a_result": 0, "barrier_standard_error_eV": 0.44, "barrier_standard_error_is": "from the difference between a cell's two interfaces", "chemical_potentials_against_the_elements_eV": {"Ga": -2.61, "O": -1.74, "Pt": -0.58, "Si": -1.16}, "cells": [{"contact_face": "(110)", "contact_strains_percent": [4.2, 1.9], "area_angstrom2": 35.3, "formula": "Ga31O48Pt16Si10", "electron_barrier_eV": 0.45, "hole_barrier_eV": 3.74, "interface_energy_J_per_m2": 0.4, "rough_electron_barriers_at_the_semiconductors_upper_and_lower_faces_from_the_field_in_its_middle_eV": [0.01, 0.89], "k_mesh": [6, 4, 1], "largest_force_eV_per_angstrom": 0.008, "relaxation_settled": true, "thickest_mixed_layer_angstrom": 0.0, "contact_atoms": 26, "contact_atoms_over_3.6_angstrom_from_the_semiconductors": 14, "structure_from_the_learned_potential": {"lattice_angstrom": [[0.0, 5.808, 0.0], [-6.077, 0.0, 0.0], [1.526, 1.414, 35.787]], "species": ["Si", "Si", "Pt", "Pt", "Pt", "Pt", "Si", "Si", "Ga", "Ga", "O", "O", "O", "O", "O", "O", "Ga", "Ga", "O", "O", "Ga", "Ga", "O", "O", "O", "O", "Ga", "Ga", "Ga", "Ga", "O", "O", "O", "O", "O", "O", "O", "O", "Ga", "Ga", "Ga", "Ga", "O", "O", "O", "O", "Ga", "Ga", "Ga", "Ga", "O", "O", "O", "O", "O", "O", "O", "O", "Ga", "Ga", "Ga", "Ga", "O", "O", "O", "O", "Ga", "Ga", "Ga", "Ga", "O", "O", "O", "O", "O", "O", "O", "Ga", "Ga", "O", "Ga", "Ga", "O", "O", "O", "O", "Si", "Ga", "Si", "Pt", "Pt", "Pt", "Pt", "Si", "Si", "Pt", "Pt", "Pt", "Pt", "Si", "Si", "Pt", "Pt", "Pt", "Pt"], "cartesian_positions_angstrom": [[-6.073, 2.829, -16.9], [-3.033, 0.145, -16.893], [-4.552, 1.479, -15.539], [-1.52, 1.481, -15.53], [-4.556, 4.378, -15.513], [-1.515, 4.381, -15.499], [-3.038, 4.344, -13.73], [-6.068, 4.39, -13.725], [-1.532, 1.285, -13.059], [-4.563, 1.321, -13.059], [-3.045, 5.752, -12.824], [-6.06, 3.012, -12.798], [-3.046, 2.981, -12.793], [0.004, 5.778, -12.812], [-1.52, 1.597, -11.128], [-4.557, 1.599, -11.121], [-0.0, 3.063, -10.809], [-3.04, 3.06, -10.802], [-1.521, 4.228, -10.826], [-4.555, 4.228, -10.816], [-1.517, 0.064, -10.018], [-4.555, 0.065, -10.016], [-3.035, 0.123, -8.999], [0.001, 0.121, -9.0], [-0.002, 2.847, -8.904], [-3.038, 2.846, -8.901], [-4.559, 2.925, -7.856], [-1.519, 2.925, -7.854], [-3.038, 5.759, -7.048], [0.0, 5.759, -7.048], [-4.557, 4.55, -7.023], [-1.518, 4.55, -7.022], [-4.557, 1.347, -6.876], [-1.518, 1.347, -6.875], [-3.038, 0.148, -5.062], [0.0, 0.149, -5.062], [-3.038, 2.77, -4.931], [0.0, 2.77, -4.931], [-1.519, 1.561, -4.864], [-4.557, 1.561, -4.864], [-3.038, 4.38, -4.054], [0.0, 4.38, -4.054], [-1.519, 4.423, -3.02], [-4.557, 4.423, -3.02], [-1.519, 1.426, -2.931], [-4.557, 1.426, -2.931], [0.0, 1.469, -1.897], [-3.038, 1.469, -1.897], [-1.519, 4.288, -1.087], [-4.557, 4.288, -1.087], [0.0, 3.079, -1.02], [-3.038, 3.079, -1.02], [0.0, 5.69, -0.913], [-3.038, 5.69, -0.913], [-1.519, 4.504, 0.913], [-4.557, 4.504, 0.913], [-1.519, 1.308, 1.02], [-4.557, 1.308, 1.02], [0.0, 0.099, 1.087], [-3.038, 0.099, 1.087], [-1.519, 2.918, 1.897], [-4.557, 2.918, 1.897], [0.0, 2.961, 2.931], [-3.038, 2.961, 2.931], [0.0, 5.772, 3.02], [-3.038, 5.772, 3.02], [-4.557, 0.006, 4.054], [-1.519, 0.006, 4.054], [0.0, 2.826, 4.864], [-3.038, 2.826, 4.864], [-4.557, 1.616, 4.931], [-1.519, 1.616, 4.931], [-4.568, 4.233, 5.058], [-1.507, 4.238, 5.077], [-3.059, 3.048, 6.883], [-6.05, 3.055, 6.933], [-3.06, 5.683, 6.961], [-1.539, 4.463, 7.028], [-4.539, 4.44, 7.024], [-6.056, 5.622, 7.113], [-2.985, 1.466, 7.883], [-0.059, 1.47, 7.912], [-1.532, 1.504, 8.926], [-1.673, 4.35, 9.01], [-4.556, 1.476, 9.019], [-4.398, 4.335, 9.032], [-3.019, 4.352, 9.988], [-0.036, 4.375, 10.01], [-4.549, 1.467, 10.725], [-3.037, 5.802, 11.859], [-3.029, 2.921, 11.86], [-6.035, 0.038, 11.954], [-6.038, 2.887, 11.945], [-1.504, 1.461, 13.285], [-4.55, 4.364, 13.337], [-6.073, 5.819, 14.738], [-3.017, 2.904, 14.668], [-6.076, 2.908, 14.711], [-3.017, 5.819, 14.695], [-1.509, 4.383, 16.102], [-4.544, 1.446, 16.092], [-6.066, 2.91, 17.455], [-3.03, 5.813, 17.494], [-6.064, 5.815, 17.516], [-3.024, 2.909, 17.435]]}, "structure_relaxed_in_r2scan": {"lattice_angstrom": [[0.0, 5.808, 0.0], [-6.077, 0.0, 0.0], [1.522, 1.442, 35.756]], "species": ["Si", "Si", "Pt", "Pt", "Pt", "Pt", "Si", "Si", "Ga", "Ga", "O", "O", "O", "O", "O", "O", "Ga", "Ga", "O", "O", "Ga", "Ga", "O", "O", "O", "O", "Ga", "Ga", "Ga", "Ga", "O", "O", "O", "O", "O", "O", "O", "O", "Ga", "Ga", "Ga", "Ga", "O", "O", "O", "O", "Ga", "Ga", "Ga", "Ga", "O", "O", "O", "O", "O", "O", "O", "O", "Ga", "Ga", "Ga", "Ga", "O", "O", "O", "O", "Ga", "Ga", "Ga", "Ga", "O", "O", "O", "O", "O", "O", "O", "Ga", "Ga", "O", "Ga", "Ga", "O", "O", "O", "O", "Si", "Ga", "Si", "Pt", "Pt", "Pt", "Pt", "Si", "Si", "Pt", "Pt", "Pt", "Pt", "Si", "Si", "Pt", "Pt", "Pt", "Pt"], "cartesian_positions_angstrom": [[-6.078, 2.818, -16.834], [-3.032, 0.121, -16.842], [-4.53, 1.492, -15.541], [-1.542, 1.49, -15.534], [-4.557, 4.382, -15.479], [-1.517, 4.38, -15.467], [-3.042, 4.355, -13.692], [-6.071, 4.405, -13.692], [-1.53, 1.29, -13.082], [-4.551, 1.316, -13.075], [-3.045, 5.754, -12.774], [-6.062, 3.023, -12.768], [-3.051, 2.99, -12.755], [0.008, 5.79, -12.772], [-1.519, 1.605, -11.101], [-4.558, 1.607, -11.092], [0.001, 3.049, -10.809], [-3.038, 3.048, -10.798], [-1.519, 4.216, -10.77], [-4.557, 4.216, -10.759], [-1.519, 0.068, -10.02], [-4.558, 0.068, -10.017], [-3.037, 0.121, -8.98], [-0.001, 0.12, -8.98], [-0.001, 2.848, -8.88], [-3.037, 2.847, -8.875], [-4.559, 2.931, -7.854], [-1.518, 2.93, -7.85], [-3.038, 5.76, -7.05], [-0.0, 5.76, -7.05], [-4.558, 4.548, -6.988], [-1.519, 4.548, -6.986], [-4.558, 1.347, -6.856], [-1.519, 1.347, -6.855], [-3.038, 0.158, -5.035], [0.0, 0.158, -5.034], [-3.038, 2.77, -4.931], [0.0, 2.77, -4.931], [-1.519, 1.561, -4.864], [-4.557, 1.561, -4.864], [-3.038, 4.38, -4.054], [0.0, 4.38, -4.054], [-1.519, 4.423, -3.02], [-4.557, 4.423, -3.02], [-1.519, 1.426, -2.931], [-4.557, 1.426, -2.931], [0.0, 1.469, -1.897], [-3.038, 1.469, -1.897], [-1.519, 4.288, -1.087], [-4.557, 4.288, -1.087], [0.0, 3.079, -1.02], [-3.038, 3.079, -1.02], [0.0, 5.69, -0.913], [-3.038, 5.69, -0.913], [-1.519, 4.504, 0.913], [-4.557, 4.504, 0.913], [-1.519, 1.308, 1.02], [-4.557, 1.308, 1.02], [0.0, 0.099, 1.087], [-3.038, 0.099, 1.087], [-1.519, 2.918, 1.897], [-4.557, 2.918, 1.897], [0.0, 2.961, 2.931], [-3.038, 2.961, 2.931], [0.0, 5.772, 3.02], [-3.038, 5.772, 3.02], [-4.557, 0.006, 4.054], [-1.519, 0.006, 4.054], [0.0, 2.826, 4.864], [-3.038, 2.826, 4.864], [-4.557, 1.616, 4.931], [-1.519, 1.616, 4.931], [-4.569, 4.226, 5.031], [-1.508, 4.231, 5.051], [-3.059, 3.046, 6.856], [-6.051, 3.054, 6.907], [-3.059, 5.682, 6.925], [-1.539, 4.464, 7.025], [-4.538, 4.441, 7.022], [-6.058, 5.627, 7.068], [-2.989, 1.458, 7.868], [-0.056, 1.463, 7.904], [-1.534, 1.509, 8.884], [-1.68, 4.355, 8.982], [-4.553, 1.472, 8.982], [-4.394, 4.337, 8.996], [-3.028, 4.345, 9.978], [-0.046, 4.349, 10.018], [-4.555, 1.468, 10.699], [-3.039, 5.799, 11.832], [-3.029, 2.912, 11.833], [-6.034, 0.033, 11.93], [-6.04, 2.872, 11.925], [-1.512, 1.458, 13.307], [-4.556, 4.351, 13.323], [-6.075, 5.816, 14.726], [-3.022, 2.907, 14.659], [-6.079, 2.908, 14.698], [-3.025, 5.817, 14.685], [-1.515, 4.385, 16.114], [-4.549, 1.444, 16.101], [-6.07, 2.915, 17.445], [-3.036, 5.819, 17.506], [-6.069, 5.82, 17.525], [-3.034, 2.914, 17.429]]}}], "notes_on_the_results": {"notes": ["at electron barriers under 0.31 eV the Fermi level is inside r²SCAN's own conduction band, whose electrons may hold the barrier up", "the search could add or remove atoms at the chemical potentials given, as if from a reservoir, and the interface energy includes what that gained; had the two crystals been their only source, with pure elements left over, the same cells would give 1.51 J/m², or less if those elements reacted in turn", "the learned potential has this contact's own cell up to 4% from r²SCAN's, so its choice of cells, and the strain energy that the interface energy rests on, are less sure", "the valence edge is the highest level on the k-mesh, without spin–orbit coupling, so the gap and the hole barrier may be a little over this method's converged values"]}, "run_times": ["structure search with the learned potential PET-MAD (105 atoms): 413 s on 16 vCPUs (Intel Xeon).", "r²SCAN relaxation (105 atoms): 224 s on 16 vCPUs (Intel Xeon).", "r²SCAN single point (105 atoms): 228 s on 16 vCPUs (AMD EPYC)."]}